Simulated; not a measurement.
{"formula": "PdSe2", "space_group": "P2_1/c", "property": "point defect", "of": {"defect": "Pd vacancy"}, "method": {"name": "HSE06 supercell at one k-point, with the atoms held where r²SCAN+rVV10 left them after a search in PBEsol, and corrected for its size", "program": "VASP 6.6.1, with our DFT code for the band gap and the permittivities, and pydefect 0.10.1 for the correction"}, "notes": ["Charges from +2 to −2 were calculated, in a supercell of 48 atoms whose images lie 10.1 Å apart. There, at one mean-value k-point, away from Γ, VASP relaxed 18 defect structures with PBEsol, and then, with r²SCAN+rVV10, the best at each charge that the defect held. A relaxation stops, often at its first step in the second functional, once it is predicted to gain under 4 meV more in the first or 8 meV in the second, and that gain is counted. One that runs out of steps may have up to 50 meV left. The size correction (after Kumagai and Oba) uses a static permittivity of 9.0 to 18.1 by axis.", "This method has missed carriers that trap themselves on low-spin Co in its oxides, so it may miss one on Pd here, and a level near a band edge may in truth be deeper.", "Each charge's spin was chosen at a k-point that splits degenerate levels, and in PBEsol unless another came close there, so a higher one may be the true one."], "caution": "Some of these results are doubtful; see the notes after them.", "structure": {"cell": {"a": 4.176, "b": 5.723, "c": 5.88, "beta": 110.62}, "sites": [["Pd", "2a", 0, 0, 0], ["Se", "4e", 0.191, 0.1098, 0.6658]], "relaxed_in": "r²SCAN+rVV10", "starting_structure": "a calculated one from the Alexandria database"}, "values": {"host_band_gap_eV": 1.04, "stable_charges": [0, -1, -2], "further_charges_may_be_stable": true, "transition_levels": [{"charges": "0/-1", "above_valence_band_eV": null, "below_conduction_band_eV": null}, {"charges": "-1/-2", "above_valence_band_eV": null, "below_conduction_band_eV": null}]}, "ground_state": {"method": "r²SCAN+rVV10", "program": "our DFT code", "energy_above_hull_meV_per_atom": 10, "magnetic_order": "none"}, "notes_on_the_results": {"notes": ["VASP then ran HSE06 on five of the defect's structures and on the perfect cell, with the atoms held. Those are the states that were stable in r²SCAN or might become so, and the hybrid hasn't tested any other charge. The valence-band top is the perfect cell's highest level, moved by r²SCAN's step from its k-point to the true top, and the gap of 1.0 eV is HSE06's by our DFT code.", "A carrier that is widely spread in r²SCAN isn't shown to be localised in the hybrid. In so small a cell its exchange with itself and the size correction then make its level too deep, so that isn't settled. In our tests such acceptors came out 0.15 to 0.35 eV deeper than measured.", "As the Fermi level rises through the gap, the defect's charge goes from 0 to −1, then −2. (0/−1) isn't settled, and came out 0.26 eV above the valence-band top and 0.78 eV below the conduction-band bottom. (−1/−2) isn't settled, and came out 0.62 eV above the valence-band top and 0.42 eV below the conduction-band bottom. No positive state was found to be stable in the gap (though +1 misses by under 0.01 eV).", "Counting from the valence-band top, the study from r²SCAN+rVV10's energies, in the same gap, has (0/−1) not settled; (−1/−2) at 0.29 eV. Not all of that study's levels are settled.", "At a charge of 0, with two unpaired electrons and 51% of the atoms' spin on four Se, its 4 nearest Se (at first 2.45 Å away) move by under 0.05 Å on average. At a charge of −1, with one unpaired electron and 64% of the atoms' spin on four Se, its 4 nearest Se (at first 2.45 Å away) move by under 0.05 Å on average. At a charge of −2, its 4 nearest Se (at first 2.45 Å away) move by up to 0.3 Å outwards and 0.1 Å inwards.", "The study in r²SCAN has these doubts, which the hybrid hasn't tested. Two or more of the vacancy's holes can bond the anions around it in many ways, and the search began from few of those. In our tests on cations' vacancies a wider one lowered some states by over 1 eV, and changed the stable charges of 25 of 38, mostly by adding a positive one low in the gap. So at the charges that hold that many holes the energy may be too high, and a stable charge or a level may be missing or wrong.", "The remaining notes are on the crystal's structure and ground state.", "The crystal lies 10 meV per atom above another structure of this formula, one built by analogy with a form of PtSe₂, in space group P-3m1.", "In r²SCAN+rVV10, a gap as narrow as this crystal's is often half the real one, or less."], "on_the_method": {"known_error": "This sort of defect wasn't checked systematically, but donors' levels deeper than 0.1 eV were 0.3 eV from measured ones on average, and anion vacancies' 0.5 eV."}}, "run_times": {"this_property": ["Our DFT code, r²SCAN single point, 2 runs (6 atoms): 7 s (72 k-points) and 16 s (320 k-points) on 4 vCPUs (AMD EPYC).", "Our DFT code, r²SCAN single point with band energies (6 atoms, 162 k-points, bands at 277 k-points): 10 s on 16 vCPUs (AMD EPYC).", "Our DFT code, r²SCAN single point with band energies, 2 runs (6 atoms, 162 k-points): 10 s (bands at 15 k-points) and 12 s (bands at 44 k-points) on 4 vCPUs (AMD EPYC).", "Our DFT code, HSE06 single point with band energies (6 atoms, 126 k-points, bands at 8 k-points): 2.4 min on 16 vCPUs (Intel Xeon).", "Our DFT code, r²SCAN single point with band energies (6 atoms, 160 k-points, bands at 4 k-points): 16 s on 4 vCPUs (Intel Xeon).", "Our DFT code, r²SCAN DFPT Γ-point phonons, permittivity and Born charges with their ground state (6 atoms, 320 k-points, further k-points of its own for the field's response): 1.8 min on 16 vCPUs (Intel Xeon).", "pydefect, finite-size charge corrections, 22 runs: 2 to 3 s each on 4 vCPUs, summing to 46 s.", "Its runs, timed or not, include those on the perfect crystal, and the semilocal search for the defect's structures."]}}